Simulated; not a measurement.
{"formula": "Sr8Co3N8", "space_group": "C2/m", "property": "band gap", "method": {"name": "HSE06, without phonons or spin–orbit coupling", "program": "dft", "known_error": "In our tests on 44 magnetic insulators of 3d metals, HSE06 missed the measured gap, mostly an edge of absorption, by 0.7 eV on average, and was usually too wide."}, "notes": ["Whether the gap is direct is judged in the zone of the magnetic cell, which is twice as large as the crystal's primitive cell and folds its bands.", "HSE06 can open a false gap in a magnetic chalcogenide, pnictide or intermetallic compound of V, Cr, Fe, Co or Ni that is really a metal, or make a real gap far too wide: in one of our tests three times the measured one.", "The remaining notes are on the crystal's structure and ground state.", "r²SCAN can choose the wrong magnetic order, or give one to a crystal that really has none."], "caution": "The crystal's structure or ground state is in some doubt; see the notes after the results.", "values": {"band_gap_eV": 1.42, "gap_type": "direct", "least_direct_gap_eV": 1.42}, "structure": {"cell": {"a": 18.733, "b": 5.272, "c": 7.509, "beta": 105.66}, "sites": [["Sr", "4i", 0.0958, 0, 0.4567], ["Sr", "4i", 0.171, 0, 0.9786], ["Sr", "4i", 0.2998, 0, 0.6847], ["Sr", "4i", 0.4668, 0, 0.2394], ["Co", "2a", 0, 0, 0], ["Co", "4i", 0.3124, 0, 0.2948], ["N", "4i", 0.0263, 0, 0.79], ["N", "4i", 0.221, 0, 0.3333], ["N", "4i", 0.3214, 0, 0.064], ["N", "4i", 0.3945, 0, 0.4917]], "relaxed_in": "r²SCAN", "starting_structure": "a calculated one from the Materials Project"}, "ground_state": {"method": "r²SCAN", "program": "dft", "energy_above_hull_meV_per_atom": 0, "band_gap_eV": 0.1, "magnetic_order": "antiferromagnetic"}, "notes_on_the_results": {"notes": ["The remaining notes are on the crystal's structure and ground state.", "Calculated moments can open a gap as narrow as this crystal's in one that is really a metal, as r²SCAN's do in TaSe₂, though a real gap may also be wider."]}, "run_times": {"this_property": ["HSE06 single point with band energies (38 atoms, 12 k-points, bands at 10 k-points, spin-polarised): 92 s on 32 vCPUs (AMD EPYC)."]}}